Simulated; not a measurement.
{"material": "amorphous Si₇₆P₂₄ oxide", "family": "silicate glasses and oxynitrides", "design": {"base": "Si", "second": "P", "second_percent": 24, "third": null, "third_percent": 0, "fourth": null, "fourth_percent": 0, "nitrogen": 0}, "nominal_atomic_percent": {"O": 67.95, "P": 7.69, "Si": 24.36}, "method": "One cell of this glass, which learned potentials quenched from the melt and DFT then relaxed. One cell's values scatter about the glass's. Springs kept the hot anions from pairing. So fast a quench leaves more disorder than a real glass has, and the composition may really crystallise or unmix. VASP then calculated the cells in r²SCAN+rVV10 at one k-point, without spin. A cell counts as relaxed if no force is over 0.15 eV/Å. A learned potential proposes how the ions follow a strain or a field, and directions in which it slides are pinned. That can leave one cell's modulus a fifth too high. The moduli are Voigt's averages, an upper bound. Neighbours are counted within 1.32 times the cation's usual distance to its three nearest anions, and their means are over the cations. The mean bond length averages each kind of bond's median. The formation energy is from the elements' crystals and molecules, whose runs had their own cutoff and k-meshes, with no correction. The electrons' responses are plain r²SCAN's. The spectrum is of independent electrons on a finer mesh, with the empty bands raised by HSE06's shift. Tauc's line is fitted where α is 30,000 to 200,000 per cm, and no gap is given where it ends well below the cells' lowest transitions. The index is at 633 nm, from ε∞ in a finite field, with that spectrum's dispersion.", "check_against_measurements": {"summary": "Against measurements on dense films and bulk glasses of oxides and oxynitrides, this method's mean error, and its root-mean-square error in a change, were: density 1% low and 5% (45 cases); Young's modulus 18% low and 21% (29 cases); index 1% high and 3% (34 cases); dielectric constant κ 3% low and 37% (76 cases); Tauc gap 13% low and 23% (31 cases, and 1 with no value). Over amorphous materials of all sorts, they were 1% high and 2% for 50 bond lengths, and 1% high and 13% for 53 coordination numbers. No formation energy or thermal conductivity was compared.", "properties": {"density": {"bar": "met", "least_change_taken_as_resolved": "12%"}, "Young's modulus": {"bar": "missed, with an error in a change of 21% (23% among films), against a bar of 11% and 64% for predicting no change", "least_change_taken_as_resolved": "26%"}, "refractive index": {"bar": "missed, with an error in a change of 4.1% among films, against a bar of 3.5% and 19% for predicting no change", "least_change_taken_as_resolved": "7%"}, "dielectric constant κ": {"bar": "missed, with an error in a change of 37% (45% among films), against a bar of 15% and 90% for predicting no change", "least_change_taken_as_resolved": "57%"}, "Tauc gap": {"bar": "missed, with an error in a change of 23%, against a bar of 9% and 39% for predicting no change", "least_change_taken_as_resolved": "26%"}, "mean bond length": {"bar": "missed, with an error in a change of 2.7% among films, against a bar of 2% and 22% for predicting no change", "least_change_taken_as_resolved": "4%"}, "mean coordination number": {"bar": "missed, with an error in a change of 13% (15% among films), against a bar of 10% and 69% for predicting no change", "least_change_taken_as_resolved": "17%"}}}, "atoms_in_the_cell": {"O": 70, "P": 8, "Si": 25}, "density_g_per_cm3": 2.363, "youngs_modulus_gpa": 63.945, "mean_coordination": 4.061, "mean_bond_length_angstrom": 1.598, "formation_energy_ev_per_atom": -2.798, "static_dielectric_constant": 4.34, "refractive_index": 1.49, "tauc_gap_ev": 7.951, "bulk_modulus_gpa": 41.057, "shear_modulus_gpa": 25.776, "electronic_dielectric_constant": 2.197, "hse06_gap_between_levels_at_gamma_ev": 6.473, "failures": [], "structure_from_the_learned_potential": {"cubic_cell_side_angstrom": 11.342, "positions_angstrom": {"O": [[5.827, 10.3, 8.506], [7.689, 5.979, 2.904], [3.348, 9.417, 8.601], [4.217, 10.906, 6.65], [1.439, 4.727, 9.571], [5.078, 5.226, 10.219], [9.521, 1.209, 3.397], [1.815, 3.054, 4.996], [0.77, 3.606, 7.329], [6.919, 2.789, 6.569], [8.832, 10.382, 0.901], [6.697, 3.278, 11.218], [11.038, 2.877, 9.377], [8.557, 3.377, 8.51], [6.74, 11.087, 10.81], [5.671, 4.868, 4.38], [9.093, 7.307, 9.711], [2.038, 1.51, 2.611], [1.646, 7.618, 6.259], [3.808, 3.324, 3.543], [1.903, 10.267, 1.367], [3.585, 6.506, 1.747], [10.869, 0.605, 0.946], [8.697, 3.399, 1.87], [4.131, 2.817, 10.625], [2.566, 5.285, 6.531], [9.154, 10.313, 4.609], [9.278, 6.595, 0.764], [9.671, 4.937, 10.321], [9.337, 7.938, 5.178], [11.003, 9.481, 0.301], [7.351, 5.816, 10.733], [4.173, 7.24, 6.456], [7.803, 0.849, 5.123], [1.212, 7.689, 1.459], [7.058, 6.935, 5.316], [9.031, 2.384, 10.891], [2.368, 9.886, 5.052], [5.843, 7.101, 0.801], [6.52, 7.688, 9.423], [8.237, 9.759, 9.142], [6.016, 2.443, 4.102], [6.464, 10.303, 2.014], [1.855, 8.608, 10.491], [5.458, 7.23, 3.261], [3.359, 0.995, 4.773], [10.91, 3.464, 3.241], [7.433, 1.27, 1.419], [7.479, 0.994, 8.555], [4.782, 10.264, 4.082], [2.541, 6.962, 8.42], [0.371, 5.149, 5.119], [2.398, 1.061, 11.311], [8.986, 5.778, 6.519], [10.615, 10.109, 2.673], [5.903, 3.165, 8.793], [8.06, 8.013, 7.279], [2.415, 7.562, 3.787], [4.251, 7.56, 10.347], [4.089, 0.148, 1.814], [4.335, 8.871, 1.845], [1.416, 5.334, 2.691], [5.689, 3.988, 2.039], [3.903, 0.591, 9.134], [10.291, 0.935, 5.81], [9.069, 8.24, 2.761], [2.043, 2.31, 8.993], [10.286, 5.981, 3.08], [8.482, 3.322, 4.45], [0.126, 8.676, 4.396]], "P": [[8.806, 6.153, 10.708], [9.321, 0.487, 4.816], [8.474, 7.073, 6.077], [10.362, 10.605, 1.244], [5.311, 3.658, 3.405], [1.042, 3.511, 8.879], [4.822, 7.414, 1.878], [2.845, 6.808, 6.892]], "Si": [[7.902, 2.625, 0.689], [1.616, 8.478, 4.868], [5.458, 3.662, 10.266], [2.087, 6.774, 2.431], [3.03, 8.114, 9.491], [7.105, 10.922, 9.239], [4.931, 10.301, 2.484], [1.206, 9.036, 0.55], [5.694, 6.713, 10.462], [7.224, 2.545, 8.126], [0.073, 4.961, 3.544], [3.679, 10.813, 5.156], [7.943, 8.192, 8.87], [7.383, 11.087, 0.942], [7.323, 2.399, 5.095], [9.559, 3.376, 9.754], [1.397, 4.265, 5.992], [2.506, 0.439, 1.446], [4.291, 10.649, 8.23], [6.53, 6.212, 3.997], [9.95, 9.037, 3.915], [9.428, 2.84, 3.204], [9.044, 6.696, 2.393], [2.69, 2.181, 3.954], [3.146, 1.695, 10.034]]}}, "structure_relaxed_by_dft": {"cubic_cell_side_angstrom": 11.331, "positions_angstrom": {"O": [[5.828, 10.296, 8.487], [7.673, 5.963, 2.895], [3.354, 9.406, 8.598], [4.202, 10.907, 6.641], [1.417, 4.729, 9.565], [5.07, 5.224, 10.215], [9.51, 1.205, 3.395], [1.825, 3.065, 4.992], [0.781, 3.611, 7.325], [6.893, 2.788, 6.555], [8.824, 10.371, 0.906], [6.689, 3.272, 11.204], [11.017, 2.88, 9.347], [8.531, 3.388, 8.505], [6.743, 11.078, 10.791], [5.648, 4.865, 4.371], [9.092, 7.285, 9.703], [2.02, 1.514, 2.605], [1.656, 7.621, 6.268], [3.807, 3.323, 3.52], [1.895, 10.25, 1.376], [3.59, 6.493, 1.748], [10.856, 0.599, 0.948], [8.691, 3.4, 1.866], [4.12, 2.807, 10.627], [2.571, 5.295, 6.515], [9.144, 10.308, 4.594], [9.264, 6.587, 0.764], [9.649, 4.923, 10.326], [9.32, 7.945, 5.182], [10.987, 9.468, 0.301], [7.341, 5.811, 10.728], [4.179, 7.241, 6.437], [7.792, 0.849, 5.113], [1.209, 7.679, 1.472], [7.059, 6.92, 5.313], [9.021, 2.366, 10.882], [2.359, 9.883, 5.031], [5.847, 7.104, 0.817], [6.523, 7.695, 9.433], [8.243, 9.75, 9.121], [6.011, 2.448, 4.078], [6.452, 10.277, 2.002], [1.857, 8.588, 10.485], [5.452, 7.236, 3.264], [3.363, 1.0, 4.75], [10.905, 3.456, 3.246], [7.42, 1.267, 1.426], [7.477, 0.999, 8.535], [4.78, 10.25, 4.077], [2.568, 6.945, 8.413], [0.364, 5.153, 5.12], [2.381, 1.048, 11.291], [9.005, 5.753, 6.462], [10.605, 10.092, 2.667], [5.88, 3.152, 8.788], [8.062, 7.957, 7.281], [2.421, 7.536, 3.795], [4.259, 7.565, 10.356], [4.076, 0.153, 1.81], [4.317, 8.861, 1.84], [1.422, 5.314, 2.693], [5.693, 4.002, 2.028], [3.901, 0.599, 9.121], [10.271, 0.927, 5.811], [9.044, 8.23, 2.763], [2.034, 2.32, 8.989], [10.276, 5.978, 3.076], [8.476, 3.322, 4.448], [0.127, 8.652, 4.387]], "P": [[8.793, 6.142, 10.705], [9.307, 0.486, 4.811], [8.474, 7.051, 6.062], [10.351, 10.588, 1.242], [5.304, 3.662, 3.387], [1.034, 3.512, 8.871], [4.816, 7.411, 1.882], [2.858, 6.808, 6.884]], "Si": [[7.889, 2.62, 0.692], [1.619, 8.465, 4.864], [5.442, 3.658, 10.263], [2.091, 6.754, 2.431], [3.038, 8.102, 9.488], [7.107, 10.913, 9.219], [4.919, 10.29, 2.476], [1.204, 9.019, 0.553], [5.702, 6.707, 10.468], [7.203, 2.55, 8.114], [0.073, 4.957, 3.543], [3.674, 10.806, 5.145], [7.945, 8.181, 8.863], [7.374, 11.073, 0.942], [7.309, 2.4, 5.083], [9.54, 3.365, 9.746], [1.399, 4.274, 5.987], [2.487, 0.44, 1.443], [4.288, 10.641, 8.218], [6.517, 6.206, 3.992], [9.937, 9.024, 3.914], [9.422, 2.837, 3.201], [9.028, 6.685, 2.392], [2.685, 2.188, 3.94], [3.134, 1.691, 10.024]]}}, "run_times": ["melt and quench on the learned potential PET-MAD-S 1.6, 4 runs (100 to 103 atoms): 3,250 to 6,116 s each on 4 vCPUs (AMD EPYC, Intel Xeon).", "r²SCAN+rVV10 relaxation in VASP, 6 runs (100 to 103 atoms): 242 to 366 s each on 16 vCPUs (AMD EPYC, Intel Xeon).", "r²SCAN response to a field in VASP, 4 runs (100 to 103 atoms): 932 to 1,949 s each on 16 vCPUs (AMD EPYC).", "r²SCAN response to a field in VASP (again, by damped steps, as the Born charges had missed their sum rule), 3 runs (100 to 103 atoms): 948 to 2,890 s each on 16 vCPUs (AMD EPYC, Intel Xeon).", "r²SCAN+rVV10 force constants in VASP, 4 runs (100 to 103 atoms): 463 to 660 s each on 16 vCPUs (AMD EPYC).", "r²SCAN+rVV10 elastic constants in VASP, 6 runs (100 to 103 atoms): 590 to 1,178 s each on 16 vCPUs (AMD EPYC, Intel Xeon).", "HSE06 levels in VASP, 4 runs (100 to 103 atoms): 118 to 162 s each on 16 vCPUs (AMD EPYC, Intel Xeon).", "r²SCAN optical spectrum in VASP, 4 runs (100 to 103 atoms): 437 to 870 s each on 16 vCPUs (AMD EPYC, Intel Xeon).", "melt and quench on the learned potential PET-MAD-S 1.6 (with VASP's single points, to correct its pressure), 2 runs (103 atoms): 4,843 to 6,406 s each on 4 vCPUs (AMD EPYC)."]}